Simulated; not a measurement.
{"formula": "Mg2TeSe", "space_group": "Cm", "property": "point defect", "of": {"defect": "F on Se's site", "site": ["Se", "2a", 0.9257, 0, 0.2862]}, "method": {"name": "r²SCAN+rVV10 supercell at one k-point, searched from several starting structures in PBEsol, corrected for its size, and set against HSE06's band edges", "program": "VASP 6.6.1, with our DFT code for the band edges and the permittivity, and pydefect 0.10.1 for the correction"}, "notes": ["Charges from +1 to −1 were calculated, in a supercell of 48 atoms whose images lie 11.5 Å apart. There, at one mean-value k-point, away from Γ, VASP relaxed eleven defect structures with PBEsol, and then, with r²SCAN+rVV10, the best at each charge that the defect held. A relaxation stops, often at its first step in the second functional, once it is predicted to gain under 4 meV more in the first or 8 meV in the second, and that gain is counted. One that runs out of steps may have up to 50 meV left. The size correction (after Kumagai and Oba) uses a static permittivity of 7.0 to 7.1 by axis. Of two sites it is on the one that is lowest at a charge of +1, by 0.10 eV in PBEsol. Its other charges were started only there, and on another site its levels may differ.", "The remaining notes are on the crystal's structure and ground state.", "The gap in r²SCAN+rVV10 is typically 20 to 30% too narrow, by our tests.", "With spin–orbit coupling a gap in r²SCAN+rVV10 is usually too narrow, so it needn't be nearer the real one than the gap without."], "caution": "Some of these results are doubtful; see the notes after them.", "values": {"host_band_gap_eV": 3.01, "stable_charges": [1, 0, -1], "transition_levels": [{"charges": "+1/0", "above_valence_band_eV": 2.2, "below_conduction_band_eV": 0.81}, {"charges": "0/-1", "above_valence_band_eV": 2.4, "below_conduction_band_eV": 0.62}], "formation_energy_with_fermi_level_at_valence_band_top_eV": {"+1": -0.33, "0": 1.87, "-1": 4.26}, "formation_energy_with_fermi_level_in_mid_gap_eV": 1.17, "growth_for_these_energies": {"favours_the_defect": "most", "chemical_potentials_from_elements_at_0_K_eV": {"F": -5.81, "Se": -2.95}, "in_equilibrium_with": ["the phases into which the crystal would decompose, in its place", "elemental Mg", "solid MgSe from the Materials Project", "solid MgF₂ from the Materials Project"]}, "unpaired_electrons": {"+1": 0, "0": 1, "-1": 0}, "capture_of_a_carrier": {"charge_before": 0, "captures": "hole", "zero_phonon_line_eV": 2.2, "relaxation_energy_eV": 1.21, "mean_phonon_energy_meV": 22, "huang_rhys_factor": 55.7, "classical_barrier_to_nonradiative_capture_eV": 0.2, "emission_peak_if_radiative_eV": 0.99, "emission_width_at_300_K_eV": 0.61}}, "structure": {"cell": {"a": 14.476, "b": 4.377, "c": 7.567, "beta": 100.3}, "sites": [["Mg", "2a", 0, 0, 0], ["Mg", "2a", 0.2345, 0, 0.7426], ["Mg", "2a", 0.4795, 0, 0.4596], ["Mg", "2a", 0.7451, 0, 0.2121], ["Te", "2a", 0.4294, 0, 0.7971], ["Te", "2a", 0.6741, 0, 0.5307], ["Se", "2a", 0.1814, 0, 0.0488], ["Se", "2a", 0.9257, 0, 0.2862]], "relaxed_in": "r²SCAN+rVV10", "starting_structure": "a calculated one from the Alexandria database"}, "ground_state": {"method": "r²SCAN+rVV10", "program": "our DFT code", "energy_above_hull_meV_per_atom": 26, "magnetic_order": "none"}, "notes_on_the_results": {"notes": ["Aligned by the mean electrostatic potential, HSE06's valence-band top lies 0.29 eV below r²SCAN+rVV10's, and its conduction-band bottom 0.01 eV above r²SCAN+rVV10's, whose gap is 2.72 eV with the supercell's settings. These values leave out spin–orbit coupling, which narrows the ground state's gap by 0.10 eV. Unless it is said below, a deep level stays put while those edges move, so its depth changes by that edge's shift.", "At a charge of +1, it has 2 Mg at 1.92 Å, where Se had 4 Mg at 2.59 Å (of which 2 Mg are now 3.91 to 4.22 Å away), and lies 1.0 Å off the site, and 2 Mg atoms have moved 0.7 to 0.9 Å away from the defect's site. At a charge of 0, with one unpaired electron and 58% of the atoms' spin on two Mg and two Te, it has 2 Mg at 1.92 Å, where Se had 4 Mg at 2.59 Å (of which 2 Mg are now 3.25 to 3.54 Å away), and lies 1.1 Å off the site. At a charge of −1, it has 2 Mg at 1.87 to 1.90 Å, where Se had 4 Mg at 2.59 Å (of which 2 Mg are now 3.35 to 3.54 Å away), and lies 1.6 Å off the site.", "These energies put the crystal 26 meV per atom above its competing phases of other formulas, which is within the functional's error, so it is taken as level with them, which narrows the chemical potentials' range or fixes them.", "At a charge of 0 the defect can capture a hole from the valence-band top, which frees 2.20 eV. The atoms then move, by 9.0 amu^½ Å in mass-weighted distance, and give 1.21 eV to phonons, so the emission peaks at 0.99 eV. Of that relaxation, 0.15 eV is the correction for the cell's size, mostly for the ions' polarisation beyond it. The motion and its forces are only those within the cell. By the forces that set off that motion, the phonons' mean energy is 22 meV, and so the Huang–Rhys factor is 56. That makes the band 0.38 eV wide at half its height in the cold, and 0.61 eV at 300 K. The two states' parabolas cross 0.20 eV up, which is the classical barrier to capture without light. Any error in HSE06's gap passes into these energies. Stiff modes rule the phonons' mean energy, so the Huang–Rhys factor is a lower bound. In our tests in GaN, this method's emission peaks were 0.15 to 0.9 eV too low.", "F₂ is taken as no richer than at 1000 K and 1 bar, and all else is at 0 K. With the Fermi level less than 0.33 eV above the valence-band top its energy is below zero, so it would form until it had pushed the Fermi level back.", "The charge 0 is stable by only 0.10 eV, which is within this method's error, so it may not be stable at all. Only the nearest neighbours are listed, so longer bonds may be left out. HSE06 often makes so wide a gap too narrow, by a few tenths of an eV or, in the widest, by over 2 eV, so levels may lie further from one edge or both than is given, and one just inside the true gap may be missed. The edges' error also passes into the formation energies of charged states, and of those with a shallow or localised carrier.", "Another form of this crystal is 3 meV per atom lower, so this one may be unstable to a distortion that this supercell can't hold."], "on_the_method": {"known_error": "Twenty donors' levels were 0.15 eV from measured ones on average, but the seven deeper than 0.1 eV were 0.4 off and the worst 1.4; formation energies were 0.5 eV off for Schottky and Frenkel pairs, nearly all in halides, and a like calculation of neutral oxygen vacancies was 0.8 eV off."}}, "run_times": {"this_property": ["Our DFT code, r²SCAN single point, 2 runs (8 atoms): 9 s (48 k-points) and 21 s (160 k-points) on 4 vCPUs (AMD EPYC).", "Our DFT code, r²SCAN single point with band energies, 3 runs (8 atoms, 48 k-points): from 12 s (bands at 16 k-points) to 26 s (bands at 97 k-points) on 4 vCPUs (AMD EPYC), summing to 50 s.", "Our DFT code, HSE06 single point with band energies (8 atoms, 48 k-points, bands at 1 k-point): 46 s on 16 vCPUs (AMD EPYC).", "Our DFT code, r²SCAN single point with band energies (8 atoms, 80 k-points, bands at 4 k-points): 24 s on 4 vCPUs (Intel Xeon).", "Our DFT code, r²SCAN DFPT Γ-point phonons, permittivity and Born charges with their ground state (8 atoms, 72 k-points, further k-points of its own for the field's response): 55 s on 16 vCPUs (Intel Xeon).", "pydefect, finite-size charge corrections, 12 runs: 2 to 3 s each on 4 vCPUs (AMD EPYC), summing to 25 s.", "Its runs, timed or not, include those on the perfect crystal, and any on an element, but not those behind its hull of competing phases."]}}